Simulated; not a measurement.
{"formula": "C13H22N2O", "space_group": "P-1", "property": "spin–orbit splittings at the band edges", "method": {"name": "r²SCAN with spin–orbit coupling", "program": "dft", "known_error": "In our tests on 11 semiconductors with no atom heavier than tellurium, r²SCAN's split-off energies were typically 5% under the measured ones (in Carrier and Wei, arXiv:cond-mat/0403409), while its gaps are usually too narrow, and its spin splittings have had only one test against measurement (Sakano et al., arXiv:1205.3005)."}, "notes": ["The bands, and so the gap, were made self-consistent with spin–orbit coupling, with no atom moved.", "The crystal has an inversion, which with time reversal keeps every level twofold, so no band's spins are split.", "Coordinates of k are in the reciprocal axes of the conventional cell.", "The remaining notes are on the crystal's structure and ground state.", "In a crystal of molecules, the gap in r²SCAN+rVV10 was typically 35 to 45% narrower than by G₀W₀ in our tests."], "structure": {"cell": {"a": 5.588, "b": 9.941, "c": 10.511, "alpha": 86.77, "beta": 81.09, "gamma": 87.66}, "sites": [["C", "2i", 0.0271, 0.1619, 0.2293], ["C", "2i", 0.0864, 0.7215, 0.9732], ["C", "2i", 0.0894, 0.7121, 0.8285], ["C", "2i", 0.1692, 0.2544, 0.9552], ["C", "2i", 0.2523, 0.3144, 0.5188], ["C", "2i", 0.2857, 0.1401, 0.1599], ["C", "2i", 0.2871, 0.1298, 0.0156], ["C", "2i", 0.2858, 0.4017, 0.6296], ["C", "2i", 0.3667, 0.3199, 0.7439], ["C", "2i", 0.4069, 0.7679, 0.3036], ["C", "2i", 0.4365, 0.4113, 0.8431], ["C", "2i", 0.4793, 0.2278, 0.4764], ["C", "2i", 0.4489, 0.8579, 0.4098], ["H", "2i", -0.0103, 0.6237, 0.8115], ["H", "2i", 0.0267, 0.1715, 0.3326], ["H", "2i", 0.0095, 0.2814, 0.795], ["H", "2i", 0.0792, 0.9265, 0.7805], ["H", "2i", 0.0995, 0.2481, 0.5493], ["H", "2i", 0.1647, 0.6298, 0.0149], ["H", "2i", 0.1186, 0.4594, 0.6628], ["H", "2i", 0.1953, 0.8061, 0.9904], ["H", "2i", 0.1849, 0.0427, -0.0019], ["H", "2i", 0.2063, 0.3789, 0.4375], ["H", "2i", 0.2753, 0.6953, 0.7813], ["H", "2i", 0.2616, 0.6986, 0.3407], ["H", "2i", 0.3724, 0.0497, 0.1991], ["H", "2i", 0.285, 0.9195, 0.4399], ["H", "2i", 0.3498, 0.4129, 0.0422], ["H", "2i", 0.394, 0.2251, 0.1763], ["H", "2i", 0.3495, 0.8273, 0.2222], ["H", "2i", 0.4257, 0.475, 0.5965], ["H", "2i", 0.4066, 0.0726, 0.628], ["H", "2i", 0.4505, 0.1644, 0.3988], ["H", "2i", 0.371, 0.7065, 0.563], ["H", "2i", 0.4708, 0.1149, 0.9645], ["O", "2i", 0.4136, 0.4987, 0.1803], ["N", "2i", 0.1686, 0.2402, 0.8166], ["N", "2i", 0.3168, 0.3729, 0.9585]], "relaxed_in": "r²SCAN+rVV10", "starting_structure": "a measured one from the Crystallography Open Database"}, "values": {"r²SCAN_gap_without_the_coupling_eV": 4.89, "r²SCAN_gap_with_the_coupling_eV": 4.89, "valence_top_at": "zone-boundary point k = (0.5, 0.5, 0.5)", "conduction_bottom_at": "zone-boundary point k = (0, 0.5, 0)", "valence_spin_splitting_meV": 0, "valence_spin_splitting_coefficient_α_eV_Å": 0, "conduction_spin_splitting_meV": 0, "conduction_spin_splitting_coefficient_α_eV_Å": 0}, "ground_state": {"method": "r²SCAN+rVV10", "program": "dft", "energy_above_hull_meV_per_atom": 78, "magnetic_order": "none"}, "notes_on_the_results": {"notes": ["Without the coupling, neither edge is a threefold level that lies clear of the other bands, so no split-off energy is given.", "The remaining notes are on the crystal's structure and ground state.", "Its volume ends 8% smaller than in the measured structure from which it began. The calculation leaves out thermal and zero-point expansion."]}, "run_times": {"this_property": ["r²SCAN single point, 2 runs (76 atoms): 21 s (16 k-points) and 55 s (72 k-points) on 16 vCPUs (Intel Xeon).", "r²SCAN single point with band energies, 3 runs (76 atoms, 16 k-points): from 12 s (bands at 15 k-points) to 30 s (bands at 76 k-points) on 16 vCPUs, summing to 62 s.", "r²SCAN+SOC single point with band energies (76 atoms, 16 k-points, with a search for the band edges over many further k-points): 23 s on 16 vCPUs (AMD EPYC).", "Together these used 43 vCPU-minutes."]}}